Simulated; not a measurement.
{"material": "amorphous In₇₉Si₂₁ oxide", "family": "amorphous oxide semiconductors", "design": {"base": "In", "second": "Si", "second_percent": 21, "third": null, "third_percent": 0, "fourth": null, "fourth_percent": 0}, "nominal_atomic_percent": {"In": 30.33, "O": 61.61, "Si": 8.06}, "method": "One cell of this glass, which learned potentials quenched from the melt and DFT then relaxed. One cell's values scatter about the glass's. Springs kept the hot anions from pairing. So fast a quench leaves more disorder than a real glass has, and the composition may really crystallise or unmix. VASP then calculated the cells in r²SCAN+rVV10 at one k-point, without spin. A cell counts as relaxed if no force is over 0.15 eV/Å. A learned potential proposes how the ions follow a strain or a field, and directions in which it slides are pinned. That can leave one cell's modulus a fifth too high. The moduli are Voigt's averages, an upper bound. Neighbours are counted within 1.32 times the cation's usual distance to its three nearest anions, and their means are over the cations. The mean bond length averages each kind of bond's median. The formation energy is from the elements' crystals and molecules, whose runs had their own cutoff and k-meshes, with no correction. The electrons' responses are plain r²SCAN's. The spectrum is of independent electrons on a finer mesh, with the empty bands raised by HSE06's shift. Tauc's line is fitted where α is 30,000 to 200,000 per cm, and no gap is given where it ends well below the cells' lowest transitions. The index is at 633 nm, from ε∞ in a finite field, with that spectrum's dispersion.", "check_against_measurements": {"summary": "Against measurements on dense films and bulk glasses of oxides and oxynitrides, this method's mean error, and its root-mean-square error in a change, were: density 1% low and 5% (45 cases); Young's modulus 18% low and 21% (29 cases); index 1% high and 3% (34 cases); dielectric constant κ 3% low and 37% (76 cases); Tauc gap 13% low and 23% (31 cases, and 1 with no value). Over amorphous materials of all sorts, they were 1% high and 2% for 50 bond lengths, and 1% high and 13% for 53 coordination numbers. No formation energy or thermal conductivity was compared.", "properties": {"density": {"bar": "met", "least_change_taken_as_resolved": "12%"}, "Young's modulus": {"bar": "missed, with an error in a change of 21% (23% among films), against a bar of 11% and 64% for predicting no change", "least_change_taken_as_resolved": "26%"}, "refractive index": {"bar": "missed, with an error in a change of 4.1% among films, against a bar of 3.5% and 19% for predicting no change", "least_change_taken_as_resolved": "7%"}, "dielectric constant κ": {"bar": "missed, with an error in a change of 37% (45% among films), against a bar of 15% and 90% for predicting no change", "least_change_taken_as_resolved": "57%"}, "mean bond length": {"bar": "missed, with an error in a change of 2.7% among films, against a bar of 2% and 22% for predicting no change", "least_change_taken_as_resolved": "4%"}, "mean coordination number": {"bar": "missed, with an error in a change of 13% (15% among films), against a bar of 10% and 69% for predicting no change", "least_change_taken_as_resolved": "17%"}}}, "atoms_in_the_cell": {"In": 30, "O": 61, "Si": 8}, "density_g_per_cm3": 5.967, "youngs_modulus_gpa": 98.317, "mean_coordination": 5.263, "mean_bond_length_angstrom": 2.076, "formation_energy_ev_per_atom": -2.055, "bulk_modulus_gpa": 97.415, "shear_modulus_gpa": 36.912, "failures": [], "structure_from_the_learned_potential": {"cubic_cell_side_angstrom": 10.91, "positions_angstrom": {"In": [[5.301, 0.807, 4.435], [0.689, 5.174, 8.83], [8.123, 1.169, 9.829], [1.264, 1.536, 9.842], [9.483, 7.315, 0.321], [7.748, 4.723, 9.029], [8.563, 10.561, 5.424], [10.593, 8.148, 5.455], [10.534, 9.985, 8.639], [5.778, 2.882, 7.085], [5.909, 3.095, 1.396], [2.794, 1.971, 2.166], [10.776, 1.847, 4.418], [2.561, 2.988, 6.638], [3.926, 5.318, 3.379], [9.944, 2.607, 7.442], [3.89, 7.65, 8.531], [6.03, 6.881, 6.268], [4.56, 1.126, 10.112], [8.139, 8.153, 8.381], [1.395, 4.873, 0.972], [8.754, 4.298, 1.509], [1.578, 8.21, 2.589], [5.943, 10.249, 7.698], [0.625, 5.088, 4.129], [6.829, 10.128, 1.078], [6.162, 6.41, 0.454], [8.698, 5.295, 6.079], [8.102, 7.529, 3.314], [4.797, 8.624, 3.317]], "O": [[4.845, 7.828, 1.233], [4.001, 3.837, 8.083], [1.296, 6.756, 5.428], [1.751, 1.047, 3.76], [7.524, 8.106, 1.278], [1.431, 9.403, 7.895], [10.737, 0.669, 1.914], [2.075, 0.28, 6.154], [3.961, 7.215, 6.407], [2.865, 1.153, 0.327], [4.605, 3.291, 10.573], [6.201, 7.174, 4.188], [8.857, 10.506, 0.435], [7.938, 2.752, 8.364], [6.511, 1.259, 0.333], [4.973, 9.978, 10.745], [4.862, 5.844, 9.633], [7.76, 10.221, 8.788], [1.038, 3.123, 8.209], [9.956, 8.139, 9.418], [0.87, 2.77, 0.617], [4.219, 2.068, 5.899], [10.459, 3.225, 2.722], [6.106, 10.198, 2.998], [2.985, 8.205, 10.238], [9.788, 6.27, 4.607], [10.155, 1.162, 8.986], [2.976, 9.457, 1.706], [10.099, 0.979, 6.158], [4.74, 2.059, 2.795], [5.714, 1.264, 8.432], [10.671, 8.822, 1.526], [3.74, 10.239, 4.361], [6.693, 4.875, 7.017], [9.603, 9.281, 6.877], [3.28, 7.258, 3.566], [9.701, 4.794, 7.871], [8.075, 7.19, 6.516], [2.743, 0.886, 8.544], [8.993, 3.464, 5.198], [2.402, 4.018, 2.643], [3.158, 4.933, 5.402], [9.183, 2.467, 0.543], [5.975, 8.095, 8.029], [5.339, 5.076, 1.964], [10.647, 5.453, 10.691], [7.753, 6.624, 9.857], [7.489, 3.41, 2.928], [2.192, 6.144, 7.774], [6.534, 10.451, 5.741], [9.035, 6.18, 2.017], [3.939, 9.692, 7.593], [0.815, 3.452, 5.422], [9.195, 9.045, 4.133], [1.179, 9.395, 4.335], [8.717, 1.231, 3.873], [7.173, 4.398, 0.153], [0.919, 6.257, 2.426], [6.686, 2.279, 5.208], [0.511, 10.524, 10.561], [2.463, 4.782, 10.121]], "Si": [[10.493, 2.199, 1.431], [2.206, 10.629, 4.635], [2.644, 6.28, 6.201], [10.408, 10.301, 0.889], [3.871, 8.909, 0.458], [3.993, 4.448, 9.604], [7.941, 2.614, 4.269], [2.548, 10.495, 7.578]]}}, "structure_relaxed_by_dft": {"cubic_cell_side_angstrom": 10.894, "positions_angstrom": {"In": [[5.3, 0.801, 4.428], [0.677, 5.167, 8.824], [8.113, 1.181, 9.814], [1.256, 1.536, 9.825], [9.48, 7.303, 0.322], [7.736, 4.725, 9.0], [8.545, 10.551, 5.421], [10.576, 8.136, 5.453], [10.512, 9.968, 8.633], [5.774, 2.875, 7.071], [5.91, 3.098, 1.399], [2.799, 1.964, 2.162], [10.769, 1.825, 4.407], [2.557, 2.976, 6.628], [3.934, 5.298, 3.394], [9.936, 2.611, 7.417], [3.872, 7.638, 8.526], [6.01, 6.875, 6.264], [4.551, 1.13, 10.095], [8.127, 8.138, 8.375], [1.405, 4.862, 0.978], [8.768, 4.305, 1.462], [1.58, 8.193, 2.587], [5.934, 10.229, 7.705], [0.594, 5.069, 4.114], [6.817, 10.113, 1.066], [6.16, 6.405, 0.46], [8.669, 5.291, 6.059], [8.086, 7.532, 3.308], [4.792, 8.603, 3.314]], "O": [[4.825, 7.818, 1.226], [4.001, 3.823, 8.075], [1.28, 6.728, 5.421], [1.756, 1.032, 3.745], [7.506, 8.1, 1.266], [1.424, 9.389, 7.874], [10.728, 0.666, 1.922], [2.075, 0.292, 6.143], [3.947, 7.219, 6.391], [2.857, 1.148, 0.323], [4.59, 3.289, 10.571], [6.188, 7.155, 4.183], [8.847, 10.488, 0.441], [7.928, 2.751, 8.337], [6.5, 1.258, 0.334], [4.954, 9.958, 10.707], [4.853, 5.845, 9.625], [7.75, 10.205, 8.8], [1.039, 3.125, 8.197], [9.968, 8.102, 9.395], [0.873, 2.77, 0.614], [4.214, 2.057, 5.887], [10.45, 3.224, 2.721], [6.103, 10.181, 2.994], [2.95, 8.188, 10.229], [9.761, 6.264, 4.594], [10.139, 1.166, 8.967], [2.963, 9.465, 1.708], [10.086, 0.97, 6.151], [4.747, 2.047, 2.788], [5.71, 1.265, 8.419], [10.658, 8.799, 1.533], [3.745, 10.206, 4.371], [6.673, 4.87, 6.999], [9.576, 9.263, 6.876], [3.27, 7.237, 3.553], [9.687, 4.802, 7.85], [8.056, 7.185, 6.506], [2.737, 0.897, 8.525], [8.991, 3.456, 5.194], [2.409, 4.006, 2.648], [3.17, 4.918, 5.407], [9.175, 2.451, 0.535], [5.961, 8.078, 8.033], [5.332, 5.076, 1.962], [10.605, 5.41, 10.694], [7.748, 6.618, 9.845], [7.504, 3.424, 2.907], [2.186, 6.14, 7.767], [6.52, 10.439, 5.747], [8.999, 6.179, 2.015], [3.934, 9.679, 7.591], [0.82, 3.433, 5.409], [9.183, 9.041, 4.131], [1.18, 9.369, 4.343], [8.707, 1.226, 3.859], [7.162, 4.38, 0.133], [0.906, 6.246, 2.416], [6.672, 2.295, 5.182], [0.516, 10.505, 10.549], [2.454, 4.784, 10.103]], "Si": [[10.485, 2.194, 1.43], [2.208, 10.606, 4.63], [2.639, 6.269, 6.19], [10.397, 10.28, 0.897], [3.848, 8.903, 0.457], [3.987, 4.445, 9.592], [7.937, 2.618, 4.249], [2.543, 10.485, 7.564]]}}, "run_times": ["melt and quench on the learned potential PET-MAD-S 1.6 (with VASP's single points, to correct its pressure), 6 runs (99 atoms): 3,553 to 6,189 s each on 16 vCPUs (AMD EPYC).", "r²SCAN+rVV10 relaxation in VASP, 6 runs (99 atoms): 759 to 3,413 s each on 16 vCPUs (AMD EPYC, Intel Xeon).", "r²SCAN response to a field in VASP, 4 runs (99 atoms): 1,328 to 1,754 s each on 16 vCPUs (AMD EPYC, Intel Xeon).", "r²SCAN+rVV10 force constants in VASP, 4 runs (99 atoms): 686 to 842 s each on 16 vCPUs (AMD EPYC, Intel Xeon).", "r²SCAN+rVV10 elastic constants in VASP, 5 runs (99 atoms): 1,048 to 3,161 s each on 16 vCPUs (AMD EPYC, Intel Xeon).", "HSE06 levels in VASP, 4 runs (99 atoms): 162 to 336 s each on 16 vCPUs (AMD EPYC, Intel Xeon).", "r²SCAN optical spectrum in VASP, 4 runs (99 atoms): 895 to 2,230 s each on 16 vCPUs (AMD EPYC, Intel Xeon).", "r²SCAN+rVV10 elastic constants in VASP, with no result: 1,117 s on 16 vCPUs (Intel Xeon)."]}